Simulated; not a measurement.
{"formula": "CaLaPd2Ge4", "space_group": "Amm2", "property": "plasma frequency and Fermi velocity", "method": {"name": "r²SCAN", "program": "The DFT code and BoltzTraP2 26.3.1", "known_error": "In our tests on 28 metals, its plasma frequencies missed the measured ones by 13% in the median and were mostly too high, most of all in the magnets Fe and FeSn, at 1.7 and 2.6 times the measured."}, "notes": ["BoltzTraP2 interpolated the bands from 216 irreducible k-points. The sums over the Fermi surface are at 300 K, without spin–orbit coupling. The plasma frequency is Drude's, unscreened. All electrons are taken to have one mean free path λ, which isn't calculated. Correlations that make electrons heavier are left out."], "structure": {"cell": {"a": 4.252, "b": 4.369, "c": 17.894}, "sites": [["Ca", "2a", 0, 0, 0], ["La", "2b", 0.5, 0, 0.2138], ["Pd", "2a", 0, 0, 0.7804], ["Pd", "2b", 0.5, 0, 0.4292], ["Ge", "2a", 0, 0, 0.3559], ["Ge", "2a", 0, 0, 0.6428], ["Ge", "2b", 0.5, 0, 0.5664], ["Ge", "2b", 0.5, 0, 0.8571]], "relaxed_in": "r²SCAN", "starting_structure": "a calculated one from the Open Quantum Materials Database"}, "values": {"plasma_frequency_eV": 4.63, "rms_fermi_velocity_1e5_m_per_s": 6.69, "resistivity_times_mean_free_path_1e-16_ohm_m2": 15.9, "lowest_plasma_frequency_eV": 2.79, "highest_plasma_frequency_eV": 5.64, "resistivity_times_mean_free_path_along_best_axis_1e-16_ohm_m2": 10.6, "resistivity_times_mean_free_path_along_worst_axis_1e-16_ohm_m2": 41.5}, "ground_state": {"method": "r²SCAN", "program": "dft", "energy_above_hull_meV_per_atom": 40, "magnetic_order": "none"}, "notes_on_the_results": {"notes": ["The plasma frequency is 5.64 eV along a, 4.98 along b and 2.79 along c, with a root mean square of 4.63. On their own k-mesh, these sums have 0.38 states per eV and atom at the Fermi level.", "The resistivity times λ is 10.6 × 10⁻¹⁶ Ω m² along a, 14.1 along b and 41.5 along c, with a harmonic mean of 15.9."]}, "run_times": {"this_property": ["r²SCAN single point with band energies (8 atoms, 270 k-points, bands at 88 k-points): 26 s on 4 vCPUs (AMD EPYC).", "r²SCAN single point with band energies, 2 runs (8 atoms, 270 k-points): 15 s (bands at 216 k-points) and 26 s (bands at 320 k-points) on 16 vCPUs (AMD EPYC).", "BoltzTraP2, band interpolation and Boltzmann transport, 2 runs (8 atoms, 5 bands): 5 s (88 irreducible k-points) and 5 s (216 irreducible k-points) on 4 vCPUs (AMD EPYC).", "Together these used 13 vCPU-minutes."]}}